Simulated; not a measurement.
{"formula": "SrAgInSn2", "space_group": "I-4m2", "property": "plasma frequency and Fermi velocity", "method": {"name": "r²SCAN", "program": "The DFT code and BoltzTraP2 26.3.1", "known_error": "In our tests on 28 metals, its plasma frequencies missed the measured ones by 13% in the median and were mostly too high, most of all in the magnets Fe and FeSn, at 1.7 and 2.6 times the measured."}, "notes": ["BoltzTraP2 interpolated the bands from 918 irreducible k-points. The sums over the Fermi surface are at 300 K, without spin–orbit coupling. The plasma frequency is Drude's, unscreened. All electrons are taken to have one mean free path λ, which isn't calculated. Correlations that make electrons heavier are left out.", "The remaining notes are on the crystal's structure and ground state.", "r²SCAN puts grey tin, the reference for Sn, about 0.1 eV per atom too far below white tin, the metal (against the real difference in Mehl et al., arXiv:2010.07168). So a metal's formation energy can be about 0.1 eV too high for each Sn atom, as our fit to measured intermetallics also finds, with a wide scatter. That changes its energy above the hull only where elemental Sn is a competing phase."], "values": {"plasma_frequency_eV": 2.97, "rms_fermi_velocity_1e5_m_per_s": 5.96, "resistivity_times_mean_free_path_1e-16_ohm_m2": 36.6, "lowest_plasma_frequency_eV": 2.74, "highest_plasma_frequency_eV": 3.08, "resistivity_times_mean_free_path_along_best_axis_1e-16_ohm_m2": 35.5, "resistivity_times_mean_free_path_along_worst_axis_1e-16_ohm_m2": 39.2}, "structure": {"cell": {"a": 4.838, "c": 11.991}, "sites": [["Sr", "2a", 0, 0, 0], ["Ag", "2c", 0, 0.5, 0.25], ["In", "2d", 0, 0.5, 0.75], ["Sn", "4e", 0, 0, 0.3825]], "relaxed_in": "r²SCAN", "starting_structure": "a calculated one from the Alexandria database"}, "ground_state": {"method": "r²SCAN", "program": "dft", "energy_above_hull_meV_per_atom": 70, "magnetic_order": "none"}, "notes_on_the_results": {"notes": ["The plasma frequency is 3.08 eV in the ab plane and 2.74 along c, with a root mean square of 2.97. On their own k-mesh, these sums have 0.27 states per eV and atom at the Fermi level.", "The resistivity times λ is 35.5 × 10⁻¹⁶ Ω m² in the ab plane and 39.2 along c, with a harmonic mean of 36.6."]}, "run_times": {"this_property": ["r²SCAN single point with band energies, 2 runs (5 atoms, 400 k-points): 23 s (bands at 60 k-points) and 27 s (bands at 153 k-points) on 4 vCPUs (AMD EPYC).", "r²SCAN single point with band energies, 5 runs (5 atoms, 400 k-points): from 9 s (bands at 338 k-points) to 17 s (bands at 918 k-points) on 16 vCPUs (AMD EPYC), summing to 62 s.", "BoltzTraP2, band interpolation and Boltzmann transport, 4 runs (5 atoms, 4 bands): from 6 s (60 irreducible k-points) to 10 s (918 irreducible k-points) on 4 vCPUs (AMD EPYC), summing to 31 s.", "Together these used 22 vCPU-minutes."]}}